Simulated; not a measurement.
{"formula": "Ge4Se9", "space_group": "Pca2_1", "property": "point defect", "of": {"defect": "Cl on Se's site", "site": ["Se", "4a", 0.1466, 0.341, 0.4809]}, "method": {"name": "HSE06 supercell at one k-point, with the atoms relaxed from where r²SCAN+rVV10 left them after a search in PBEsol, and corrected for its size, with r²SCAN+rVV10's changes of energy in a larger supercell of 208 atoms", "program": "VASP 6.6.1, with our DFT code for the band gap and the permittivities, and pydefect 0.10.1 for the correction", "known_error": "Twenty donors' levels were 0.13 eV from measured ones on average, but the eight deeper than 0.1 eV were 0.3 off and the worst 1.2; those tests had no larger supercell and no relaxation in the hybrid."}, "notes": ["Only the nearest neighbours are listed, so longer bonds may be left out. An element's sites are numbered in the order in which the structure lists them.", "The remaining notes are on the crystal's structure and ground state.", "The gap in r²SCAN+rVV10 is typically 20 to 30% too narrow, by our tests."], "caution": "Some of these results are doubtful; see the notes after them.", "structure": {"cell": {"a": 17.842, "b": 7.03, "c": 12.094}, "sites": [["Ge", "4a", 0.0418, 0.1752, 0], ["Ge", "4a", 0.145, 0.6793, 0.498], ["Ge", "4a", 0.1691, 0.8101, 0.9217], ["Ge", "4a", 0.2261, 0.308, 0.934], ["Se", "4a", 0.0082, 0.329, 0.8312], ["Se", "4a", 0.0436, 0.8386, 0.9793], ["Se", "4a", 0.0525, 0.7569, 0.6317], ["Se", "4a", 0.1093, 0.8286, 0.3295], ["Se", "4a", 0.149, 0.2954, 0.0922], ["Se", "4a", 0.1466, 0.341, 0.4809], ["Se", "4a", 0.1774, 0.5366, 0.8083], ["Se", "4a", 0.2157, 0.0538, 0.8058], ["Se", "4a", 0.2432, 0.7878, 0.0811]], "relaxed_in": "r²SCAN+rVV10", "starting_structure": "a measured one from the Crystallography Open Database"}, "values": {"host_band_gap_eV": 2.36, "stable_charges": [1, -1], "further_charges_may_be_stable": true, "transition_levels": [{"charges": "+1/-1", "above_valence_band_eV": 1.29, "below_conduction_band_eV": 1.07}]}, "ground_state": {"method": "r²SCAN+rVV10", "program": "our DFT code", "energy_above_hull_meV_per_atom": 6, "magnetic_order": "none"}, "notes_on_the_results": {"notes": ["Charges from +1 to −1 were calculated, in a supercell of 104 atoms whose images lie 14.0 Å apart. There, at one mean-value k-point, away from Γ, VASP relaxed 30 defect structures with PBEsol, and then, with r²SCAN+rVV10, the best at each charge that the defect held. A relaxation stops, often at its first step in the second functional, once it is predicted to gain under 4 meV more in the first or 8 meV in the second, and that gain is counted. One that runs out of steps may have up to 50 meV left. The size correction (after Kumagai and Oba) uses a static permittivity taken as 5.4 to 10.0 by axis. In our DFT code's perturbation theory with r²SCAN a polar vibration is too near zero in frequency to fix the permittivity, and that vibration is taken as real and very soft. Each of three sites of Se had its own search through the charges. The numbers here are for the site Se6, on which the defect costs least in r²SCAN+rVV10, to within 0.05 eV, at a charge of −1. Of the nine sites that Se has, only three were calculated.", "VASP then relaxed the perfect cell and three of the defect's structures in HSE06, on the same lattice but without dispersion forces. The perfect cell's atoms moved by up to 0.04 Å, which gained 0.16 eV, and the defect's structures were given the same moves beforehand. The valence-band top is the perfect cell's highest level, moved by r²SCAN's step from its k-point to the true top. The gap of 2.36 eV is HSE06's by our DFT code on r²SCAN's structure, plus the 0.08 eV by which relaxing widened it at the cell's k-point.", "With r²SCAN+rVV10, VASP also relaxed the states that are stable or nearly so in a larger supercell, of 208 atoms whose images lie 18.5 Å apart, and corrected them likewise. That changed their energies by −0.02 eV at +1, −0.02 eV at 0 and −0.03 eV at −1. HSE06 wasn't run in that cell, and its energies at those charges are given the same changes.", "As the Fermi level rises through the gap, the defect's charge goes from +1 to −1. (+1/−1) lies 1.29 eV above the valence-band top and 1.07 eV below the conduction-band bottom. It takes more than one electron at once, but there the charge 0 lies 0.02 eV higher, so near that a negative U isn't shown.", "Counting from the valence-band top, the study from r²SCAN+rVV10's energies, in HSE06's gap of 2.28 eV on r²SCAN's structure, has (+1/0) at 1.16 eV; (0/−1) at 1.17 eV.", "At a charge of +1, it has 2 Ge at 2.30 to 2.52 Å, where Se had 2 Ge at 2.34 to 2.37 Å, and lies 0.4 Å off the site. At a charge of −1, it has 1 Ge at 2.18 Å, where Se had 2 Ge at 2.34 to 2.37 Å (of which 1 Ge is now 3.29 Å away), and lies 1.3 Å off the site, and one Se atom has moved 0.9 Å away from the defect's site.", "The defect's own relaxation in HSE06 gained 0.01 eV at +1, 0.01 eV at 0 and 0.03 eV at −1.", "The following capture's numbers are only for information, and aren't settled, since one of its two states isn't counted as stable. At a charge of −1 the defect can capture a hole from the valence-band top, which frees 1.27 eV. The atoms then move, by 11.3 amu^½ Å in mass-weighted distance, and give 0.56 eV to phonons, so the emission peaks at 0.71 eV. Of that relaxation, 0.05 eV is the correction for the cell's size, mostly for the ions' polarisation beyond it. The motion and its forces are only those within the cell. By the forces that set off that motion, the phonons' mean energy is 20 meV, and so the Huang–Rhys factor is 28. That makes the band 0.25 eV wide at half its height in the cold, and 0.41 eV at 300 K. The two states' parabolas cross 0.23 eV up, which is the classical barrier to capture without light. Any error in HSE06's gap passes into these energies. This capture is at the level (0/−1), 1.27 eV above the valence-band top and 1.08 eV below the conduction-band bottom. That isn't among the levels above, since the state at a charge of 0 misses being stable by 0.02 eV where it comes nearest. In that state, with one unpaired electron and 54% of the atoms' spin on one Ge and one Se, it has 1 Ge at 2.21 Å, where Se had 2 Ge at 2.34 to 2.37 Å (of which 1 Ge is now 2.90 Å away), and lies 0.5 Å off the site.", "The levels on the other sites are only for information, and are from r²SCAN+rVV10's energies in the first supercell, counted from HSE06's valence-band top. On Se7 it costs 0.23 eV less in mid-gap, and has (+1/−1) at 1.37 eV. On Se5 it costs 0.09 eV more in mid-gap, and has (+1/0) at 1.14 eV; (0/−1) at 1.24 eV."]}, "run_times": {"this_property": ["Our DFT code, r²SCAN single point (52 atoms, 8 k-points): 72 s on 4 vCPUs (AMD EPYC).", "Our DFT code, r²SCAN single point (52 atoms, 36 k-points): 72 s on 16 vCPUs (AMD EPYC).", "Our DFT code, r²SCAN single point with band energies, 3 runs (52 atoms): from 37 s (8 k-points, bands at 4 k-points) to 88 s (8 k-points, bands at 27 k-points) on 16 vCPUs (AMD EPYC), summing to 2.9 min.", "Our DFT code, HSE06 single point (52 atoms, 4 k-points): 8.1 min on 32 vCPUs (AMD EPYC).", "Our DFT code, r²SCAN DFPT Γ-point phonons, permittivity and Born charges with their ground state (52 atoms, 12 k-points, further k-points of its own for the field's response): 16 min on 16 vCPUs (AMD EPYC).", "pydefect, finite-size charge corrections, 32 runs: 2 to 3 s each on 4 vCPUs, summing to 82 s.", "Its runs, timed or not, include those on the perfect crystal, and the semilocal search for the defect's structures."]}}